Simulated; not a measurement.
{"material": "amorphous SiO₂/largely crystalline HfO₂ with an oxide layer of 50% Eu and 50% Rb", "family": "dipole layers between amorphous silica and largely crystalline hafnia", "design": {"dopant": "Eu", "codopant": "Rb", "share": 50}, "added_cations_1e14_per_cm2": {"Eu": 3.63, "Rb": 3.63}, "method": "Learned potentials made this structure. NEP89 quenched the two films, and PET-MAD relaxed them, and then, with every mass set to 25 u, melted the middle of the stack at 5000 K, held it at 3200 K for 4.5 ps, cooled it to 1400 K in 9 ps and then to 100 K, and relaxed it. r²SCAN in VASP at 420 eV (PAW, Γ point, dipole correction) then relaxed it for up to 12 steps, towards 0.12 eV/Å. Atoms tagged 0 stayed where the potentials put them, and those tagged 2 moved as one body. A threshold shift is the vacuum step of a blank, which is the same stack with a layer of HfO₂, less this stack's. The learned potential is poor for open 4f shells, so it melted Y in place of Eu, and only the DFT relaxation tells the two apart. There Eu is trivalent, with its 4f electrons held in the core, so their levels are left out of the gap. Our DFT code has no PAW file of Eu, Gd or Yb with 4f in the core, so VASP calculated these cells. The undoped ones are our DFT code's.", "check_against_measurements": "This method missed its check: for six elements, differences between mean shifts were 0.32 V off, where 0.25 was allowed and predicting no change gives 0.44. That supports a large change's direction, and not its size. The other quantities are unchecked. No measured shift was compared for Eu. No measured shift was compared for Rb.", "limits": "There is no silicon channel, gate metal or fixed charge, and the layer was put at the interface by hand. The potentials have no explicit long-range electrostatics. PET-MAD's energies favour large dipoles more than r²SCAN's do, so it probably exaggerates differences between layers. The slab's free faces can set its gap. The melt's height is fixed by an assumed volume for each oxide, which the added thickness mostly repeats.", "note": "This is one small glass. Its step scatters from glass to glass by 0.6 to 1.2 V, depending on the layer, so only the mean of many is a prediction. A state's shares are of its weight inside VASP's PAW spheres, and another division would give other shares.", "zero_of_the_shifts": "The blank only adds HfO₂ to HfO₂, which should shift nothing, yet its vacuum step lies 0.26 ± 0.05 V from that of the stack with no layer, for an unknown cause. So the zero of these shifts is unsure by about that much, and those from the blank were mostly more negative than the measured ones.", "threshold_shift_of_all_cells_V": {"mean": -1.35, "standard_error": 0.097, "cells": 124, "mean_from_the_stack_with_no_layer": -1.085}, "r2SCAN": {"vacuum_step_hafnia_less_silica_eV": -0.086, "slab_gap_eV": 3.754, "highest_filled_state_shares": {"O": 0.9, "Si": 0.0, "Hf": 0.05, "Rb": 0.0, "Eu": 0.04}, "lowest_empty_state_shares": {"O": 0.35, "Si": 0.11, "Hf": 0.34, "Rb": 0.07, "Eu": 0.12}, "threshold_shift_V": -1.558, "largest_force_left_eV_per_angstrom": 0.072, "dopants": {"Eu": {"effective_coordination_number": 4.58, "oxygen_bond_angstrom": 2.232, "share_of_its_oxygens_on_Si": 0.47, "share_of_its_oxygens_on_Hf": 0.63}, "Rb": {"effective_coordination_number": 5.41, "oxygen_bond_angstrom": 2.952, "share_of_its_oxygens_on_Si": 0.74, "share_of_its_oxygens_on_Hf": 0.26}}, "Si_O_Si_bridges": 43, "oxygens_on_one_Si": 10, "O_O_bonds": 0}, "structure_from_the_learned_potentials": {"cell_angstrom": [10.5, 10.5, 29.0], "elements": "O O O O O O Si Si Si O O O Si O Si Si Si Si O O O O O Si O O O Si O O Si O O O Si O O O Si O O Si O O O O O Si Si O Si O O O O O Si O O Si O Si O Si Si Si O O Si O O O O Hf Hf O Hf Hf O O Hf O O O Hf O O O O O O O Hf O Hf O O O O O Hf Hf O O O Hf Hf Hf O Hf O Hf O O O Hf O Hf O O O O O Hf O O O O O Hf O O Hf O Hf O O O Hf O O Hf Hf O Rb O Eu O Rb Eu O O O Rb O Eu Eu O Rb O", "tags": "1100110000001101000110000111010110110110110000010000101110000101010101111222211212222121212221212122212221121111211212122121111222121111111122121111111111111111", "positions_angstrom": [[1.274, 3.804, 10.878], [3.402, 5.095, 10.378], [2.245, 6.961, 5.792], [9.739, 0.756, 5.005], [0.922, 1.178, 10.954], [7.398, 10.259, 9.799], [4.377, 3.445, 6.573], [8.325, 4.834, 6.354], [2.793, 5.748, 6.72], [3.972, 4.904, 5.941], [1.731, 2.239, 8.644], [9.006, 8.667, 5.333], [5.729, 0.19, 15.221], [8.718, 1.039, 16.53], [6.05, 4.673, 8.582], [7.859, 10.298, 11.38], [5.438, 9.182, 6.41], [8.047, 7.608, 6.13], [8.058, 1.578, 6.776], [4.688, 0.208, 13.994], [3.467, 7.695, 10.43], [2.16, 9.079, 7.543], [0.265, 2.458, 6.582], [9.608, 6.411, 8.365], [4.755, 3.789, 8.134], [7.159, 4.007, 9.645], [1.688, 6.338, 11.875], [0.465, 10.107, 11.048], [3.973, 8.956, 5.734], [8.621, 3.704, 11.863], [6.451, 1.424, 6.654], [7.52, 1.327, 11.964], [3.019, 4.131, 12.853], [10.213, 9.863, 7.212], [8.719, 4.107, 10.24], [9.741, 2.95, 9.632], [1.187, 9.284, 5.135], [5.51, 6.037, 9.306], [8.795, 0.423, 15.008], [9.506, 5.06, 7.466], [9.273, 5.661, 9.851], [2.339, 4.81, 11.622], [5.422, 9.258, 8.053], [1.712, 4.614, 7.192], [3.032, 2.526, 6.46], [6.487, 8.022, 6.003], [5.645, 2.652, 5.942], [3.912, 6.376, 9.535], [9.346, 2.083, 5.916], [3.34, 6.514, 8.033], [2.411, 8.58, 6.007], [6.914, 4.845, 7.2], [7.023, 9.159, 12.15], [8.411, 7.38, 7.739], [0.457, 9.505, 9.596], [9.463, 10.041, 11.622], [0.797, 2.536, 10.006], [0.404, 7.352, 8.136], [8.251, 6.157, 5.417], [1.647, 2.975, 7.214], [6.047, 0.08, 5.85], [2.504, 7.742, 11.829], [5.942, 1.275, 8.187], [8.148, 2.498, 12.967], [10.173, 9.781, 5.591], [5.888, 10.432, 9.125], [8.738, 3.546, 5.432], [4.868, 0.088, 10.354], [0.667, 8.96, 8.156], [9.248, 1.632, 13.912], [1.53, 9.122, 11.839], [7.203, 3.2, 14.07], [5.204, 6.161, 16.296], [2.044, 4.541, 22.462], [9.041, 4.535, 22.468], [0.292, 0.4, 22.171], [0.297, 7.125, 23.564], [7.301, 7.967, 19.784], [5.449, 9.613, 20.14], [7.295, 5.65, 22.184], [8.993, 0.39, 18.646], [7.295, 0.401, 22.178], [5.546, 5.981, 23.995], [0.276, 3.122, 21.98], [3.793, 1.872, 23.563], [9.11, 9.591, 20.302], [2.042, 0.732, 23.981], [3.543, 4.344, 18.318], [5.54, 3.169, 23.948], [2.017, 9.62, 20.315], [2.052, 8.425, 23.927], [3.811, 8.374, 21.975], [0.288, 1.873, 23.563], [0.236, 9.512, 18.227], [3.802, 7.127, 23.563], [9.137, 7.058, 19.856], [9.048, 8.422, 23.941], [6.105, 3.774, 17.877], [2.048, 5.985, 23.987], [2.035, 3.171, 23.93], [5.547, 9.786, 22.459], [0.275, 8.219, 19.862], [9.044, 0.727, 23.988], [3.796, 0.401, 22.169], [5.552, 8.423, 23.938], [7.424, 3.23, 19.634], [5.562, 0.036, 18.209], [5.546, 4.536, 22.471], [7.001, 1.396, 18.718], [3.748, 3.066, 19.859], [2.018, 1.875, 20.18], [5.373, 5.6, 18.167], [5.538, 0.726, 23.986], [0.522, 4.376, 18.358], [2.072, 4.318, 20.408], [7.291, 1.873, 23.57], [5.466, 9.466, 16.284], [9.043, 9.786, 22.461], [7.241, 0.084, 14.626], [9.05, 5.979, 23.992], [3.801, 3.122, 21.982], [2.044, 7.091, 20.288], [3.799, 5.649, 22.178], [2.071, 0.423, 18.825], [0.376, 1.466, 18.347], [5.551, 4.039, 20.324], [4.009, 1.403, 18.717], [9.034, 3.17, 23.946], [7.289, 3.12, 21.985], [2.045, 9.791, 22.455], [9.02, 1.835, 20.045], [0.293, 5.647, 22.178], [3.783, 8.2, 19.851], [3.596, 9.466, 18.169], [0.218, 2.968, 19.81], [9.055, 4.367, 20.327], [9.246, 6.349, 16.379], [3.537, 6.884, 18.199], [2.025, 5.637, 18.871], [5.432, 7.029, 19.874], [0.291, 8.372, 21.978], [7.299, 7.127, 23.57], [9.256, 5.62, 18.2], [7.301, 8.371, 21.98], [1.739, 0.252, 14.214], [9.751, 9.66, 14.971], [3.869, 7.936, 16.286], [5.607, 1.408, 16.296], [3.811, 3.777, 15.365], [0.036, 8.139, 16.368], [1.943, 8.21, 15.605], [0.552, 6.912, 18.222], [8.576, 3.687, 17.942], [4.989, 2.791, 11.317], [3.582, 8.016, 12.979], [4.948, 9.508, 12.198], [7.319, 2.834, 16.365], [7.288, 6.27, 18.475], [7.531, 6.61, 14.201], [7.399, 9.355, 18.314]]}, "structure_after_r2SCAN": {"cell_angstrom": [10.5, 10.5, 29.0], "elements": "O O O O O O Si Si Si O O O Si O Si Si Si Si O O O O O Si O O O Si O O Si O O O Si O O O Si O O Si O O O O O Si Si O Si O O O O O Si O O Si O Si O Si Si Si O O Si O O O O Hf Hf O Hf Hf O O Hf O O O Hf O O O O O O O Hf O Hf O O O O O Hf Hf O O O Hf Hf Hf O Hf O Hf O O O Hf O Hf O O O O O Hf O O O O O Hf O O Hf O Hf O O O Hf O O Hf Hf O Rb O Eu O Rb Eu O O O Rb O Eu Eu O Rb O", "tags": "1100110000001101000110000111010110110110110000010000101110000101010101111222211212222121212221212122212221121111211212122121111222121111111122121111111111111111", "positions_angstrom": [[1.166, 3.869, 10.779], [3.339, 5.11, 10.385], [2.245, 6.961, 5.792], [9.739, 0.756, 5.005], [0.908, 1.21, 10.932], [7.365, 10.25, 9.775], [4.377, 3.445, 6.573], [8.325, 4.834, 6.354], [2.793, 5.748, 6.72], [3.972, 4.904, 5.941], [1.731, 2.239, 8.644], [9.006, 8.667, 5.333], [5.527, 0.664, 14.962], [8.525, 1.48, 16.301], [6.05, 4.673, 8.582], [7.848, 10.429, 11.344], [5.438, 9.182, 6.41], [8.047, 7.608, 6.13], [8.058, 1.578, 6.776], [4.479, 0.49, 13.741], [3.47, 7.692, 10.48], [2.16, 9.079, 7.543], [0.265, 2.458, 6.582], [9.608, 6.411, 8.365], [4.755, 3.789, 8.134], [7.173, 4.019, 9.601], [1.61, 6.367, 11.853], [0.462, 10.127, 11.042], [3.973, 8.956, 5.734], [8.689, 3.905, 11.742], [6.451, 1.424, 6.654], [7.577, 1.516, 11.759], [2.807, 4.076, 12.816], [10.213, 9.863, 7.212], [8.739, 4.153, 10.139], [9.709, 2.948, 9.533], [1.187, 9.284, 5.135], [5.487, 6.02, 9.325], [8.596, 0.894, 14.79], [9.506, 5.06, 7.466], [9.291, 5.704, 9.822], [2.22, 4.828, 11.581], [5.422, 9.258, 8.053], [1.712, 4.614, 7.192], [3.032, 2.526, 6.46], [6.487, 8.022, 6.003], [5.645, 2.652, 5.942], [3.891, 6.38, 9.552], [9.346, 2.083, 5.916], [3.34, 6.514, 8.033], [2.411, 8.58, 6.007], [6.914, 4.845, 7.2], [6.983, 9.366, 12.193], [8.411, 7.38, 7.739], [0.482, 9.509, 9.594], [9.441, 10.107, 11.552], [0.754, 2.549, 9.964], [0.404, 7.352, 8.136], [8.251, 6.157, 5.417], [1.647, 2.975, 7.214], [6.047, 0.08, 5.85], [2.463, 7.749, 11.877], [5.942, 1.275, 8.187], [8.02, 2.787, 12.755], [10.173, 9.781, 5.591], [5.866, 10.443, 9.11], [8.738, 3.546, 5.432], [4.793, 0.145, 10.276], [0.667, 8.96, 8.156], [9.118, 2.143, 13.804], [1.546, 9.164, 11.836], [6.893, 3.512, 13.641], [5.038, 6.644, 15.936], [1.841, 5.196, 22.073], [8.838, 5.19, 22.079], [0.089, 1.054, 21.781], [0.094, 7.779, 23.174], [7.102, 8.542, 19.452], [5.21, 10.251, 19.796], [7.092, 6.305, 21.794], [8.801, 0.974, 18.357], [7.092, 1.056, 21.788], [5.343, 6.636, 23.605], [0.073, 3.776, 21.59], [3.59, 2.526, 23.174], [8.935, 10.2, 19.962], [1.839, 1.386, 23.591], [3.347, 4.96, 17.976], [5.338, 3.824, 23.558], [1.819, 10.249, 19.942], [1.849, 9.079, 23.537], [3.608, 9.028, 21.586], [0.085, 2.528, 23.173], [0.024, 10.109, 17.884], [3.599, 7.781, 23.174], [8.935, 7.678, 19.508], [8.845, 9.077, 23.551], [5.904, 4.363, 17.526], [1.845, 6.64, 23.597], [1.833, 3.826, 23.54], [5.344, 10.441, 22.07], [0.075, 8.831, 19.507], [8.841, 1.381, 23.599], [3.594, 1.056, 21.779], [5.349, 9.078, 23.549], [7.221, 3.831, 19.291], [5.362, 0.621, 17.912], [5.344, 5.19, 22.082], [6.795, 2.009, 18.35], [3.541, 3.688, 19.508], [1.819, 2.515, 19.801], [5.181, 6.192, 17.836], [5.336, 1.381, 23.597], [0.338, 4.974, 18.014], [1.881, 4.953, 20.039], [7.088, 2.527, 23.181], [5.378, 9.955, 16.04], [8.84, 10.44, 22.072], [7.035, 0.675, 14.358], [8.847, 6.634, 23.603], [3.598, 3.777, 21.593], [1.859, 7.723, 19.908], [3.596, 6.303, 21.789], [1.888, 1.05, 18.474], [0.175, 2.068, 18.012], [5.344, 4.687, 19.942], [3.824, 2.022, 18.396], [8.832, 3.824, 23.557], [7.086, 3.774, 21.596], [1.842, 10.445, 22.066], [8.816, 2.456, 19.704], [0.09, 6.302, 21.788], [3.565, 8.83, 19.466], [3.382, 10.104, 17.796], [0.014, 3.576, 19.448], [8.85, 4.993, 19.946], [9.041, 6.819, 16.054], [3.342, 7.49, 17.809], [1.832, 6.258, 18.516], [5.217, 7.67, 19.49], [0.088, 9.027, 21.588], [7.096, 7.781, 23.18], [9.057, 6.186, 17.9], [7.098, 9.026, 21.591], [1.515, 1.115, 13.964], [9.515, 10.145, 14.578], [3.691, 8.461, 15.798], [5.31, 1.922, 15.961], [3.606, 4.19, 15.32], [-0.178, 8.671, 16.009], [1.723, 8.833, 15.16], [0.327, 7.489, 17.91], [8.387, 4.254, 17.615], [4.899, 2.824, 11.432], [3.553, 7.954, 13.042], [4.845, 9.546, 12.123], [7.118, 3.35, 16.043], [7.089, 6.831, 18.169], [7.25, 6.933, 14.039], [7.2, 9.952, 18.037]]}, "run_times": ["melt and quench of 2 cells with the learned potential PET-MAD, 64 runs (160 atoms): 1,997 to 6,272 s each on 4 vCPUs (AMD EPYC, Intel Xeon).", "r²SCAN relaxation in VASP, 124 runs (160 atoms): 859 to 5,820 s each on 16 vCPUs (AMD EPYC, Intel Xeon).", "HSE06 single point in VASP, 4 runs (160 atoms): 1,174 to 1,704 s each on 16 vCPUs (AMD EPYC).", "r²SCAN relaxation in VASP, with no result as it passed its time limit: 24,004 s on 16 vCPUs (AMD EPYC)."]}